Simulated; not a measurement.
{"formula": "Ba2Sb2O7", "space_group": "Imma", "property": "refractive index and optical absorption", "method": {"name": "r²SCAN by independent particles, moved to HSE06's gap, without excitons, local fields, phonons or spin–orbit coupling", "program": "dft", "known_error": "In our tests on 54 crystals with direct gaps over 1.2 eV, it missed the refractive index measured below the gap by 3% on average, while Abbe numbers were about a quarter too high, and absorption near the edge was often only half the measured."}, "notes": ["If p, d or f levels of Sb form a band edge, spin–orbit coupling mixes them, which can brighten a weak or forbidden transition, though not one that parity forbids, and can shrink the spread between polarisations.", "The onsets share the error of HSE06's gap. In our tests on 31 oxides and halides of Zn, Cd, Ga, In, Ge, Sn or Sb, HSE06's gap was nearly always narrower than the measured one, by 0.55 eV on average.", "Coordinates of k are in the reciprocal axes of the conventional cell.", "The remaining notes are on the crystal's structure and ground state.", "The gap in r²SCAN is typically 20 to 30% too narrow, by our tests."], "structure": {"cell": {"a": 7.689, "b": 10.618, "c": 7.989}, "sites": [["Ba", "4a", 0, 0, 0], ["Ba", "4c", 0.25, 0.25, 0.25], ["Sb", "4b", 0, 0, 0.5], ["Sb", "4d", 0.25, 0.25, 0.75], ["O", "4e", 0, 0.25, 0.8453], ["O", "8h", 0, 0.0881, 0.2927], ["O", "16j", 0.1964, 0.1197, 0.5763]], "relaxed_in": "r²SCAN", "starting_structure": "a calculated one from the Materials Project"}, "values": {"refractive_index_at_long_wavelengths": 1.93, "electronic_permittivity": 3.73, "refractive_index_at_589_nm": 1.97, "refractive_index_at_589_nm_by_polarisation": {"along a": 1.97, "along b": 1.96, "along c": 1.98}, "birefringence_at_long_wavelengths": 0.021, "birefringence_at_589_nm": 0.022, "abbe_number": 31, "onset_of_direct_absorption_at_1_per_μm_eV": 3.68, "onset_above_band_gap_eV": 0.82, "onset_of_direct_absorption_at_10_per_μm_eV": 4.6, "direct_absorption_at_589_nm_per_μm": 0, "efficiency_of_an_ideal_solar_cell_0.5_μm_thick_by_direct_absorption_percent": 0.6}, "ground_state": {"method": "r²SCAN", "program": "dft", "energy_above_hull_meV_per_atom": 19, "magnetic_order": "none"}, "notes_on_the_results": {"notes": ["Every transition is moved up by 1.00 eV, which makes the least direct gap 3.21 eV, as in HSE06. The band gap in HSE06 is 2.86 eV, and without phonons nothing is absorbed between the two.", "The transition across r²SCAN's least direct gap, at a point near k = (0, 0, 0.09), is forbidden or nearly so: its Kane energy 2|p|²/m is under 0.01 eV. The first transition at that point whose mean Kane energy is 1 eV or more lies 0.63 eV higher.", "Direct absorption that is under 1 per μm, but can still matter in a thick piece, begins at the least direct gap of 3.21 eV.", "Some polarisation reaches 1 per μm at 3.62 eV, and at 3.98 eV all of them do, a spread of 0.36 eV. By axis, it is first reached at 3.62 eV along a, 3.79 eV along b and 3.98 eV along c.", "Sunlight (AM1.5G) offers 2.7 mA/cm² above the band gap of 2.86 eV, of which a film 500 nm thick on a mirror, with no reflection at its front, absorbs 0.3 by direct transitions. With only the radiative loss of a perfect absorber with that gap, a film's efficiency would be 0.6%. With so indirect a gap a real film also absorbs with a phonon's help, as silicon does, and could be far more efficient."]}, "run_times": {"this_property": ["HSE06 single point with band energies (22 atoms, 3×3×3 k-mesh, bands at 6 k-points): 30 s on 16 vCPUs (AMD EPYC).", "r²SCAN single point with independent-particle optics, 2 runs (22 atoms, 4×4×4 k-mesh): 27 s (1 k-point for the optics, 52 empty bands) and 12 min (89 empty bands) on 4 vCPUs (AMD EPYC).", "Together these used 59 vCPU-minutes."]}}